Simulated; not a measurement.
{"formula": "Sc2MgCo2", "space_group": "P4/m", "property": "relaxed structure and formation energy", "method": {"name": "r²SCAN", "program": "dft", "known_error": "On magnetic metals in our tests, it missed measured formation enthalpies by 0.08 eV per atom and volumes by 2% on average. Its competing phases and elements may have used any of our builds. Put on one zero, their energies agreed within 0.13 meV per atom in nine of ten, but about one magnetic run in fifty ended in another state."}, "notes": ["A learned potential took the relaxation's first steps, and DFT finished it. No distortion of lower symmetry was looked for, except any that an order of spins or orbitals brings, so the crystal may be unstable against one.", "The hull is built from a list of measured and predicted phases of these elements, in the same method. Most of those were relaxed by a learned potential and then loosely by DFT, which in a few left the potential's cell as it was.", "In our tests the cohesive energies of 22 transition metals missed by 0.4 eV per atom on average, and a compound carries its elements' errors in proportion.", "The states at the Fermi level are averaged over about 0.1 eV.", "A label such as Mg1 counts that element's sites, in the structure's order.", "The formation energy is relative to hcp Sc (ferromagnetic in r²SCAN, unlike the real metal; the moments lower that metal by about 40 meV per Sc atom), hcp Mg and ferromagnetic fcc Co (lower in r²SCAN than its usual form).", "Our list of phases has no other structure of this formula, so none was compared.", "r²SCAN puts the magnetic metals Cr, Fe and Co too low in energy beside many of their compounds, so one that has been made can seem unstable, most of all where that element is among its competing phases. In our tests, the formation energies of CoSb, Co₂P, Zr₂Co, HfCo₂, FeGe, FeSi and Cr₃Si lay about 0.1 to 0.2 eV per atom above measured ones, but those of Pt's alloys with Cr or Fe (CrPt₃, FePt, FePt₃ and Fe₃Pt) lay about as far below.", "r²SCAN can give a metal moments that are too large, or that the real one lacks, and can choose the wrong order."], "values": {"formation_energy_eV_per_atom": -0.113, "energy_above_hull_meV_per_atom": 125, "cohesive_energy_eV_per_atom": 3.96, "band_gap_eV": 0.0, "states_at_fermi_level_per_eV_per_atom": 0.37, "unenhanced_sommerfeld_coefficient_mJ_per_K2_per_mol_of_atoms": 0.88, "density_g_per_cm3": 4.44, "volume_Å3_per_atom": 17.37, "magnetic_order": "ferromagnetic", "kind_of_order_is_decided_in_this_method": true, "net_moment_μB_per_formula_unit": 1.08, "dimensions_of_bonding": 3, "is_polar": false, "nearest_neighbours_Å": {"Mg–Co": 2.64, "Sc–Co": 2.65}, "neighbours": {"Sc": "6 Co (2 at 2.65, 2 at 2.71 and 2 at 2.74 Å), 4 Mg (2 at 3.12 and 2 at 3.28 Å) and 3 Sc (1 at 3.14 and 2 at 3.34 Å)", "Mg1": "4 Co at 2.94 Å, 8 Sc at 3.12 Å and 2 Mg at 3.34 Å", "Mg2": "4 Co at 2.64 Å, 8 Sc at 3.28 Å and 2 Mg at 3.34 Å", "Co": "2 Mg at 2.64 and 2.94 Å, 6 Sc (2 at 2.65, 2 at 2.71 and 2 at 2.74 Å) and 1 Co at 2.85 Å"}, "lowest_mixture_of_other_formulas": [{"formula": "Sc3MgCo2", "space_group": "P4/mmm", "share_of_atoms": 0.6, "formation_energy_eV_per_atom": -0.259, "structure_is_from": "OQMD"}, {"formula": "ScCo2", "space_group": "Fd-3m", "share_of_atoms": 0.3, "formation_energy_eV_per_atom": -0.275, "structure_is_from": "the Materials Project"}, {"formula": "Mg", "share_of_atoms": 0.1}], "energy_above_that_mixture_meV_per_atom": 125}, "structure": {"cell": {"a": 7.209, "c": 3.342}, "sites": [["Sc", "4j", 0.1437, 0.3364, 0], ["Mg", "1b", 0, 0, 0.5], ["Mg", "1d", 0.5, 0.5, 0.5], ["Co", "4k", 0.1554, 0.6223, 0.5]], "relaxed_in": "r²SCAN", "before_relaxation": {"source": "a calculated one from the Alexandria database", "space_group": "P4/mbm", "cell": {"a": 7.221, "c": 3.213}, "sites": [["Sc", "4g", 0.1553, 0.6553, 0], ["Mg", "2b", 0, 0, 0.5], ["Co", "4h", 0.3608, 0.8608, 0.5]]}}, "notes_on_the_results": {"notes": ["The crystal's relaxation began in space group P4/mbm with 10 atoms in the primitive cell, and didn't keep that symmetry."]}, "run_times": {"relaxation_and_ground_state": ["The learned potential PET-OMat, first guess at the structure, which DFT may not use (10 atoms): 12 s on 4 vCPUs (AMD EPYC).", "r²SCAN single point, 8 runs (10 atoms): from 16 s (72 k-points, spin-polarised) to 60 s (320 k-points, spin-polarised, light settings) on 4 vCPUs (Intel Xeon), summing to 5.4 min.", "r²SCAN single point, 16 runs (spin-polarised): from 8 s (20 atoms, 126 k-points, light settings) to 53 s (40 atoms, 64 k-points, light settings) on 16 vCPUs, summing to 6.9 min.", "r²SCAN relaxation, 4 runs (spin-polarised): from 32 s (10 atoms, 216 k-points, 5 steps) to 73 s (20 atoms, 256 k-points, 5 steps) on 16 vCPUs, summing to 3.5 min.", "r²SCAN single point with band energies, 2 runs (10 atoms, 500 k-points, spin-polarised): 18 s (bands at 19 k-points) and 45 s (bands at 189 k-points) on 16 vCPUs (Intel Xeon).", "Together these used 3.4 vCPU-hours."]}}